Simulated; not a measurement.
{"material": "amorphous Sb₄₀P₉Se₅₁", "nominal_atomic_percent": {"P": 9.0, "Sb": 40.0, "Se": 51.0}, "how_its_cells_were_made": "A learned potential (a NEP) cooled 6 melts of about 100 atoms (starting temperature 1200 K) at 0.7 K/ps, under 0.3 GPa, and another, PET-MAD, annealed them. VASP, in r²SCAN+rVV10 without spin, then relaxed each glass's atoms and volume at 0 K. The melts were cooled under a load, which was chosen to bring six trial glasses near their measured densities. So fast a quench leaves more disorder than a real glass has, and the composition may really crystallise or unmix.", "cell": "Number 4 of 6. One cell's values scatter about the glass's.", "atoms_in_the_cell": {"P": 9, "Sb": 41, "Se": 52}, "structure": {"method": "A learned potential's quench, last relaxed in r²SCAN+rVV10 by our DFT code.", "cubic_cell_side_angstrom": 14.477, "positions_angstrom": {"P": [[6.57, 3.85, 9.03], [6.68, 1.59, 9.33], [4.51, 3.42, 11.22], [6.46, 4.52, 11.2], [5.48, 1.37, 11.17], [4.36, 3.93, 9.03], [12.67, 7.97, 4.09], [0.01, 6.99, 4.8], [9.73, 13.09, 7.03]], "Sb": [[13.03, 1.95, 14.44], [0.36, 12.26, 3.77], [8.15, 4.78, 1.61], [5.44, 9.02, 6.18], [5.37, 6.82, 10.68], [12.39, 0.23, 6.07], [5.19, 8.54, 1.47], [1.68, 7.68, 0.19], [11.64, 8.69, 6.36], [9.2, 6.42, 12.43], [4.5, 4.76, 14.17], [2.06, 1.35, 5.66], [10.06, 10.81, 13.59], [11.05, 12.66, 2.62], [4.47, 1.52, 7.97], [7.25, 12.19, 1.58], [12.32, 11.04, 10.03], [14.28, 6.04, 7.3], [2.02, 8.85, 10.35], [2.07, 8.74, 4.41], [7.97, 4.57, 5.86], [8.99, 13.01, 10.89], [11.15, 4.02, 13.39], [12.58, 8.13, 10.51], [5.26, 0.77, 14.3], [3.25, 12.12, 11.36], [3.38, 11.83, 0.61], [7.43, 11.83, 7.49], [8.65, 7.8, 8.97], [0.44, 5.19, 2.91], [8.91, 9.0, 2.97], [11.06, 5.88, 4.02], [4.38, 4.49, 4.42], [9.41, 2.51, 7.41], [13.82, 11.19, 0.03], [3.35, 12.06, 6.44], [12.64, 2.38, 10.28], [8.69, 0.41, 5.44], [1.24, 3.41, 12.2], [0.83, 1.55, 8.31], [4.72, 0.59, 3.57]], "Se": [[12.47, 11.68, 4.65], [9.45, 2.83, 0.49], [14.3, 1.0, 4.39], [5.51, 12.75, 13.59], [11.17, 8.02, 12.86], [8.65, 11.59, 3.87], [4.36, 10.77, 4.37], [13.59, 4.67, 11.21], [11.53, 10.1, 1.17], [2.52, 5.82, 12.77], [13.5, 13.43, 1.33], [1.0, 10.3, 2.0], [4.31, 10.37, 8.16], [9.19, 13.18, 0.17], [9.19, 8.17, 5.67], [6.3, 6.97, 8.16], [5.97, 2.83, 5.73], [3.78, 9.76, 12.29], [7.47, 8.34, 11.31], [2.74, 0.59, 9.8], [5.9, 6.87, 13.96], [3.43, 7.33, 6.2], [9.73, 10.69, 9.9], [6.69, 12.61, 9.85], [12.66, 4.0, 3.18], [6.83, 0.74, 1.92], [7.67, 9.73, 0.54], [11.73, 6.19, 7.25], [0.94, 10.64, 5.94], [7.17, 1.6, 12.7], [5.81, 13.53, 6.44], [10.38, 2.37, 11.51], [13.94, 1.0, 12.16], [1.3, 11.28, 9.79], [12.07, 12.24, 12.35], [8.94, 3.51, 3.71], [14.47, 8.43, 8.25], [2.9, 14.08, 1.92], [13.96, 6.69, 1.01], [0.84, 3.11, 0.3], [11.91, 2.77, 6.73], [1.68, 12.86, 13.39], [10.13, 6.52, 1.57], [9.6, 5.59, 10.0], [2.22, 3.96, 5.78], [14.08, 13.85, 8.06], [6.64, 7.62, 3.44], [3.2, 6.76, 2.16], [0.1, 8.61, 12.15], [3.79, 2.81, 2.53], [10.23, 14.24, 8.95], [10.72, 0.68, 3.76]]}}, "density": {"method": "The volume that VASP's r²SCAN+rVV10 gave after the learned potential's quench.", "known_error": "It was about 4% under the measured density in 32 chalcogenide glasses and films.", "g_per_cm3": 5.13}, "thermal_conductivity": {"method": "Calculated by the harmonic theory of Allen and Feldman, in r²SCAN+rVV10 without spin, by our plane-wave PAW DFT code. That relaxed the cell's atoms again at its volume, to 0.003 eV/Å, and found its force constants by perturbation theory, at 300 eV and Γ. They were interpolated to 4×4×4 wavevectors, with the long-ranged forces of the Born charges. A mode's diffusivity sums its couplings to the others by the heat flux, and we gave that sum's delta function a Gaussian's standard deviation of 0.35 meV, which is four spacings of the lower half of the modes. The modes have Bose–Einstein statistics, and the structure is frozen at every temperature. Anharmonicity, the long free paths of sound waves, any electrons' heat and a film's interfaces are left out.", "known_error": "It usually reads low, and it failed its check on changes. For about 35 chalcogenide glasses and films at room temperature, it gave a median of about 0.75 of the measured value, and 0.6 to 1.15 for eight in ten. Most bulk selenides read about 0.7, as did Ge₂Sb₂Te₅, the best-measured film, while one laboratory's films and two Te-rich glasses mostly read high. It followed the changes among bulk Ge–Ga–Se glasses, but among like tellurides it did worse than assuming none. Other temperatures are unchecked, and many such glasses soften or crystallise below 600 K.", "at_300_k_w_per_m_k": 0.173, "along_x_y_and_z_at_300_k_w_per_m_k": [0.203, 0.142, 0.174], "by_temperature_w_per_m_k": {"100 K": 0.155, "150 K": 0.166, "200 K": 0.17, "250 K": 0.172, "300 K": 0.173, "400 K": 0.174, "500 K": 0.175, "600 K": 0.175}}, "dielectric_response": {"method": "Perturbation theory in r²SCAN+rVV10 by our DFT code, on one shifted k-point, with the ions' part from the harmonic modes at Γ. One soft mode can dominate that part in a cell.", "known_error": "These weren't checked against measurements, and defect levels in a quenched cell's gap can inflate them. In 99 chalcogenide cells the electronic constant was a median 6% above that of a method in VASP, and the static one 9%. In this cell, the program warned that the k-points may be too few for this response.", "electronic_dielectric_constant": 12.6, "static_dielectric_constant": 32.6, "mean_born_charges_e": {"P": -0.45, "Sb": 2.9, "Se": -2.21}}, "run_times": ["r²SCAN+rVV10 relaxation, perturbation theory with a field and Allen–Feldman sums in our DFT code (102 atoms): 1,289 s on 16 vCPUs (AMD EPYC)."]}